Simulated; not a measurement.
{"formula": "La2IrPt3Sn4", "space_group": "P-4m2", "property": "plasma frequency and Fermi velocity", "method": {"name": "r²SCAN", "program": "The DFT code and BoltzTraP2 26.3.1", "known_error": "In our tests on 28 metals, its plasma frequencies missed the measured ones by 13% in the median and were mostly too high, most of all in the magnets Fe and FeSn, at 1.7 and 2.6 times the measured."}, "notes": ["BoltzTraP2 interpolated the bands from 594 irreducible k-points. The sums over the Fermi surface are at 300 K, without spin–orbit coupling. The plasma frequency is Drude's, unscreened. All electrons are taken to have one mean free path λ, which isn't calculated. Correlations that make electrons heavier are left out."], "structure": {"cell": {"a": 4.571, "c": 10.77}, "sites": [["La", "2g", 0, 0.5, 0.244], ["Ir", "1a", 0, 0, 0], ["Pt", "1b", 0.5, 0.5, 0], ["Pt", "2g", 0, 0.5, 0.6303], ["Sn", "1c", 0.5, 0.5, 0.5], ["Sn", "1d", 0, 0, 0.5], ["Sn", "2g", 0, 0.5, 0.8732]], "relaxed_in": "r²SCAN", "starting_structure": "a calculated one from the Alexandria database"}, "values": {"plasma_frequency_eV": 3.81, "rms_fermi_velocity_1e5_m_per_s": 4.63, "resistivity_times_mean_free_path_1e-16_ohm_m2": 16.6, "lowest_plasma_frequency_eV": 2.22, "highest_plasma_frequency_eV": 4.39, "resistivity_times_mean_free_path_along_best_axis_1e-16_ohm_m2": 12.6, "resistivity_times_mean_free_path_along_worst_axis_1e-16_ohm_m2": 46.0}, "ground_state": {"method": "r²SCAN", "program": "dft", "energy_above_hull_meV_per_atom": 29, "magnetic_order": "none"}, "notes_on_the_results": {"notes": ["The plasma frequency is 4.39 eV in the ab plane and 2.22 along c, with a root mean square of 3.81. On their own k-mesh, these sums have 0.58 states per eV and atom at the Fermi level.", "The resistivity times λ is 12.6 × 10⁻¹⁶ Ω m² in the ab plane and 46.0 along c, with a harmonic mean of 16.6."]}, "run_times": {"this_property": ["r²SCAN single point with band energies (10 atoms, 196 k-points, bands at 40 k-points): 31 s on 4 vCPUs (AMD EPYC).", "r²SCAN single point with band energies, 6 runs (10 atoms, 196 k-points): from 16 s (bands at 105 k-points) to 40 s (bands at 320 k-points) on 16 vCPUs (AMD EPYC), summing to 3.1 min.", "BoltzTraP2, band interpolation and Boltzmann transport, 4 runs (10 atoms, 7 bands): from 3 s (40 irreducible k-points) to 5 s (594 irreducible k-points) on 4 vCPUs (Intel Xeon), summing to 16 s.", "Together these used 52 vCPU-minutes."]}}